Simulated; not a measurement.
{"formula": "BaZn(SeO3)2", "space_group": "P2_1/c", "property": "Bader charges", "method": {"name": "r²SCAN, with Bader's analysis of the density", "program": "our DFT code", "known_error": "In our tests on over 100 crystals, our DFT code's and VASP's mean charges of an element differed by 0.01 e in the median, and by about 0.3 e at most, in perchlorates, where our DFT code's match a calculation with all the electrons."}, "notes": ["A Bader charge is not an oxidation state: in a salt it's usually smaller, and in an alloy it also counts how the atoms share the space.", "Our own script averages the atoms' charges, and gives any maximum of the density on a bond between two like atoms of a non-metal or metalloid to those atoms.", "The remaining notes are on the crystal's structure and ground state.", "The gap in r²SCAN is typically 20 to 30% too narrow, by our tests."], "caution": "The crystal's structure or ground state is in some doubt; see the notes after the results.", "structure": {"cell": {"a": 5.552, "b": 16.6, "c": 8.53, "beta": 123.26}, "sites": [["Ba", "4e", 0.0237, 0.2186, 0.1482], ["Zn", "4e", 0.2616, 0.0806, 0.9044], ["Se", "4e", 0.2852, 0.5661, 0.1701], ["Se", "4e", 0.4508, 0.6326, 0.8362], ["O", "4e", 0.0849, 0.6491, 0.6904], ["O", "4e", 0.1079, 0.6533, 0.1036], ["O", "4e", 0.191, 0.5298, 0.3184], ["O", "4e", 0.3667, 0.0928, 0.1638], ["O", "4e", 0.4548, 0.2179, 0.5408], ["O", "4e", 0.4563, 0.1521, 0.8225]], "relaxed_in": "r²SCAN", "starting_structure": "a calculated one from the Materials Project"}, "values": {"mean_charges_e": {"Ba": 1.7, "Zn": 1.37, "Se": 2.02, "O": -1.18}, "mean_basin_volumes_Å3": {"Ba": 24.1, "Zn": 10.9, "Se": 17.1, "O": 15.8}}, "ground_state": {"method": "r²SCAN", "program": "our DFT code", "energy_above_hull_meV_per_atom": 0, "magnetic_order": "none"}, "notes_on_the_results": {"notes": ["The remaining notes are on the crystal's structure and ground state.", "Learned potentials relaxed some other structures of this formula and put them higher, and DFT didn't calculate them, so one may still be lower."]}, "run_times": {"this_property": ["Our DFT code, r²SCAN single point with Bader charges (40 atoms, 72 k-points): 30 s on 16 vCPUs (AMD EPYC)."]}}